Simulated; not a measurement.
{"formula": "CuCl2", "space_group": "C2/m", "property": "relaxed structure and ground state", "method": {"name": "r²SCANh", "program": "dft", "in_general": "The crystal is relaxed with density functional theory in a plane-wave PAW code, using r²SCANh, a hybrid of r²SCAN with a tenth of exact exchange, with spin. DFT starts from a learned potential's guess (PET-MAD or PET-OMat) where that lies near the starting structure, and from the starting structure too where the guess goes far. A few collinear magnetic orders are tried wherever a moment survives, and the relaxation keeps the starting symmetry unless such an order lowers it. All this is at 0 K, for perfectly ordered crystals, without zero-point energy, spin–orbit coupling, a Hubbard U or long-range dispersion forces. Here r²SCAN relaxes each crystal first and searches its magnetic orders. r²SCANh then relaxes it again on a coarser k-mesh, and its energy is corrected to the usual mesh by the change that r²SCAN shows between the two. That leaves an error of about 2 meV per atom in an insulator, and up to 20 in a metal. Where both functionals give a crystal no moments and a gap of over 0.15 eV, and r²SCAN shows that the coarser mesh displaces its structure, that is corrected in the same way."}, "values": {"volume_Å3_per_atom": 22.88, "density_g_per_cm3": 3.25, "formation_energy_eV_per_atom": -0.815, "band_gap_eV": 2.39, "least_direct_gap_eV": 2.45, "magnetic_order": "antiferromagnetic", "net_spin_moment_μB_per_formula_unit": 0.0, "largest_atomic_spin_moment_μB": 0.62}, "structure": {"cell": {"a": 6.947, "b": 3.298, "c": 6.834, "beta": 118.73}, "sites": [["Cu", "2a", 0, 0, 0], ["Cl", "4i", 0.2784, 0, 0.7744]], "relaxed_in": "r²SCANh", "starting_structure": "a measured one from the Crystallography Open Database", "before_relaxation": {"space_group": "C2/m", "cell": {"a": 6.904, "b": 3.299, "c": 6.635, "beta": 119.5}, "sites": [["Cu", "2a", 0, 0, 0], ["Cl", "4i", 0.2754, 0, 0.7706]]}}, "measured": ["Measured at an unlisted temperature: a = 6.904 Å, b = 3.299 Å, c = 6.635 Å and β = 119.50° (Burns and Hawthorne, American Mineralogist 78, 187, 1993; COD 9001506). The relaxed volume is 4.4% larger. In the measured cell, the relaxed fractional coordinates put every atom within 0.03 Å of its measured place."], "notes_on_the_results": {"notes": ["Relaxed CuCl₂: space group C2/m, 3 atoms in the primitive cell, 22.88 Å³ per atom, 3.25 g/cm³", "Neighbours: Cu has 6 Cl (4 at 2.28 and 2 at 3.00 Å). Cl has 3 Cu (2 at 2.28 and 1 at 3.00 Å, the nearest two 93° apart). The shortest Cu–Cu distance is 3.30 Å.", "The strongest bonds, judged by their lengths, form chains, and the shortest contact between those is Cu–Cl at 3.00 Å.", "Formation energy: −0.815 eV per atom, from fcc Cu (space group Fm-3m) and Cl₂ molecules.", "Magnetism: antiferromagnetic, with no net moment. Spins are opposed in half of the Cu–Cu pairs at 3.30 Å and in 1/4 at 3.85 Å. The spins form (1 1 −2) layers 2.4 Å apart, two up and two down. The moments within atomic spheres, whose radii are about 0.4 of each atom's shortest bond and so grow with it, are Cu ±0.62; Cl ±0.15 and 0.00 μB. r²SCAN searched the magnetic orders from ten collinear starts, and its best with opposed spins was then relaxed in r²SCANh, as were parallel spins. In r²SCANh it lies 3.6 meV per Cu below them. In r²SCAN itself, the best order with opposed spins lies 10.6 meV per Cu below parallel spins.", "r²SCAN had relaxed the crystal to 22.87 Å³ per atom.", "Band gap (r²SCANh): 2.39 eV, indirect. The least direct gap is 2.45 eV. That is in the zone of the magnetic cell, which is 4 times as large as the crystal's primitive cell and folds its bands. On this structure r²SCAN's gap is 1.20 eV, and its least direct gap is 1.27 eV."]}, "run_times": {"this_calculation": ["r²SCAN single point, 14 runs: from 4 s (3 atoms, 192 k-points, light settings) to 14 s (6 atoms, 96 k-points, spin-polarised, light settings) on 4 vCPUs, summing to 1.9 min.", "r²SCAN single point, 4 runs (12 atoms, spin-polarised): from 4 s to 17 s (both of those: 48 k-points, light settings) on 16 vCPUs, summing to 36 s.", "r²SCAN relaxation (3 atoms, 324 k-points, spin-polarised, 8 steps): 22 s on 4 vCPUs (Intel Xeon).", "r²SCAN relaxation, 4 runs (spin-polarised): from 6 s (3 atoms, 576 k-points, 2 steps) to 20 s (12 atoms, 200 k-points, 5 steps) on 16 vCPUs (AMD EPYC), summing to 43 s.", "r²SCANh single point, 2 runs (spin-polarised): 9 s (3 atoms, 128 k-points) and 39 s (12 atoms, 32 k-points) on 16 vCPUs (AMD EPYC).", "PBEsol+U single point, 4 runs (spin-polarised): from 3 s (3 atoms, 50 k-points) to 7 s (12 atoms, 12 k-points) on 4 vCPUs, summing to 18 s.", "PBEsol+U search for the lowest filling of the orbitals, 2 runs (spin-polarised, light settings): 3 s (3 atoms, 50 k-points) and 7 s (12 atoms, 12 k-points) on 4 vCPUs.", "r²SCANh single point, 2 runs (spin-polarised): 40 s (3 atoms, 128 k-points) and 2.0 min (12 atoms, 32 k-points) on 16 vCPUs (AMD EPYC).", "r²SCANh relaxation, 2 runs (spin-polarised): 53 s (3 atoms, 128 k-points, 4 steps) and 2.6 min (12 atoms, 32 k-points, 6 steps) on 16 vCPUs (Intel Xeon).", "r²SCAN single point with band energies, 3 runs (12 atoms, 144 k-points, spin-polarised): from 16 s (bands at 45 k-points) to 19 s (bands at 92 k-points) on 16 vCPUs (AMD EPYC), summing to 54 s.", "r²SCANh single point with band energies (12 atoms, 30 k-points, bands at 5 k-points, spin-polarised): 32 s on 16 vCPUs (AMD EPYC).", "Together these used 2.8 vCPU-hours."]}}